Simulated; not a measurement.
{"formula": "SrIr2Sn2", "space_group": "I4/mmm", "property": "optical response and colour of a metal", "method": {"name": "r²SCAN", "program": "dft", "known_error": "In our tests on 21 metals, its reflectance near 633 nm missed the measured one by 4 percentage points in the median, but by 19 to 28 in copper, TiN and AuAl₂, and in an earlier test by 38 in VN."}, "notes": ["The spectrum is that of independent particles, without local fields or spin–orbit coupling. The free electrons' damping isn't calculated, but taken as 0.1 eV. The transitions between bands are smeared by 0.1 eV, and their lifetimes, which would smooth peaks and dips, are left out.", "A reflectance is a flat surface's at normal incidence, and the colour is that of its mirror reflection in daylight. They and ε are means over polarisations. The film is free-standing and has that mean ε, and the sunlight is AM1.5G. The sphere is far smaller than the wavelength, and a value for a range is a mean over photon energy.", "The lowest plasmon is taken as the first energy at which ε₁ rises through zero with an ε₂ under 2, or under 5 if that zero is sharp. The strongest peak of energy loss can lie far higher. Over 8 eV ε₁ often grazes zero, so the plasmon can be many eV wide, and another zero could have counted. Its energy hasn't been tested against measurement."], "values": {"unscreened_plasma_energy_of_free_electrons_eV": 4.93, "least_unscreened_plasma_energy_over_polarisations_eV": 4.71, "polarisation_of_plasmon_and_onset": "along c", "lowest_plasmon_eV": 14.5, "interband_onset_eV": null, "reflectance_percent": {"450 nm": 51, "550 nm": 54, "633 nm": 53, "650 nm": 52}, "permittivity_at_633_nm": {"ε1": 0.02, "ε2": 17}, "interband_ε2": {"0.5 eV": 43, "0.75 eV": 28, "1 eV": 17, "1.25 eV": 16, "1.5 eV": 13, "2 eV": 17, "3 eV": 8.5, "5 eV": 7.5}, "colour_CIELAB": {"L*": 78, "a*": -3, "b*": 3, "C*": 4}, "sunlight_absorbed_by_an_opaque_piece_percent": 43, "daylight_through_a_10_nm_film_percent": 28, "width_of_hyperbolic_range_eV": 0.0, "absorption_of_a_small_sphere_in_water_um2_per_um3": {"400 to 700 nm": 21, "700 to 1350 nm": 7.8}, "mean_interband_ε2_from_800_to_2500_nm": 22}, "structure": {"cell": {"a": 4.519, "c": 10.933}, "sites": [["Sr", "2a", 0, 0, 0], ["Ir", "4e", 0, 0, 0.3871], ["Sn", "4d", 0, 0.5, 0.25]], "relaxed_in": "r²SCAN", "starting_structure": "a calculated one from the Open Quantum Materials Database"}, "ground_state": {"method": "r²SCAN", "program": "dft", "energy_above_hull_meV_per_atom": 62, "magnetic_order": "none"}, "notes_on_the_results": {"notes": ["The free electrons' plasma energy is 4.93 eV (4.7 across c and 5.3 along c). The plasmon is given for light polarised along c, where the crystal conducts best. That polarisation's ε₁ first rises through zero at 1.64 eV, but with an ε₂ of 18 that is too damped to count as a plasmon. The lowest zero that is sharp, or has little loss, is the plasmon at 14.50 eV.", "Up to 8 eV, the mean ε₂ of the transitions between bands has local peaks of 17 at 1.9 eV and 9.5 at 5.7 eV. For light polarised along c, the ε₂ of the transitions between bands is already over 1 at 0.3 eV, the lowest energy that is looked at, so no onset is given. A clear window, in which it stays under 1 just above the plasmon, is looked for only where the plasmon lies under 5 eV.", "At 633 nm, by axis, ε is 4.4 + 17i across c and −8.8 + 18i along c. Depending on the polarisation, it reflects 47% across c and 63% along c, a contrast of 16 points.", "The absorption of a small sphere of it in water has no strong, clear peak between 0.5 and 5 eV, but rises to 44 μm² per μm³ by 5 eV. The sphere's plasmon needs ε₁ near −3.5 and a small ε₂.", "From 1.68 eV to 2.39 eV, ε₁ is negative for one polarisation and positive for another, and that is the widest of several such stretches. But to count as hyperbolic it has to be larger in size than ε₂ in both, and no such range is 0.05 eV wide. Within that stretch it comes nearest at 1.84 eV, where ε is 4.7 + 16i across c and −7.3 + 22i along c.", "The remaining notes are on the crystal's structure and ground state.", "The crystal lies 62 meV per atom above another structure of this formula, one from OQMD in space group P4/nmm."]}, "run_times": {"this_property": ["r²SCAN single point with independent-particle optics (5 atoms, 512 k-points, 87 bands, k·p interpolation between the k-points): 55 s on 4 vCPUs (Intel Xeon)."]}}